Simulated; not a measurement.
{"formula": "Au5ZnSb", "space_group": "P4/mmm", "property": "plasma frequency and Fermi velocity", "method": {"name": "r²SCAN", "program": "The DFT code and BoltzTraP2 26.3.1", "known_error": "In our tests on 28 metals, its plasma frequencies missed the measured ones by 13% in the median and were mostly too high, most of all in the magnets Fe and FeSn, at 1.7 and 2.6 times the measured."}, "notes": ["BoltzTraP2 interpolated the bands from 2400 irreducible k-points. The sums over the Fermi surface are at 300 K, without spin–orbit coupling. The plasma frequency is Drude's, unscreened. All electrons are taken to have one mean free path λ, which isn't calculated. Correlations that make electrons heavier are left out."], "values": {"plasma_frequency_eV": 6.98, "rms_fermi_velocity_1e5_m_per_s": 9.87, "resistivity_times_mean_free_path_1e-16_ohm_m2": 10.5, "lowest_plasma_frequency_eV": 6.78, "highest_plasma_frequency_eV": 7.37, "resistivity_times_mean_free_path_along_best_axis_1e-16_ohm_m2": 9.68, "resistivity_times_mean_free_path_along_worst_axis_1e-16_ohm_m2": 10.9}, "structure": {"cell": {"a": 4.035, "c": 8.278}, "sites": [["Au", "1a", 0, 0, 0], ["Au", "4i", 0, 0.5, 0.2472], ["Zn", "1c", 0.5, 0.5, 0], ["Sb", "1b", 0, 0, 0.5]], "relaxed_in": "r²SCAN", "starting_structure": "a calculated one from the Alexandria database"}, "ground_state": {"method": "r²SCAN", "program": "dft", "energy_above_hull_meV_per_atom": 79, "magnetic_order": "none"}, "notes_on_the_results": {"notes": ["The plasma frequency is 6.78 eV in the ab plane and 7.37 along c, with a root mean square of 6.98. On their own k-mesh, these sums have 0.37 states per eV and atom at the Fermi level.", "The resistivity times λ is 10.9 × 10⁻¹⁶ Ω m² in the ab plane and 9.68 along c, with a harmonic mean of 10.5."]}, "run_times": {"this_property": ["r²SCAN single point with band energies, 2 runs (7 atoms, 384 k-points): 19 s (bands at 65 k-points) and 21 s (bands at 160 k-points) on 4 vCPUs (AMD EPYC).", "r²SCAN single point with band energies, 8 runs (7 atoms, 384 k-points): from 9 s (bands at 369 k-points) to 22 s (bands at 1,200 k-points) on 16 vCPUs (AMD EPYC), summing to 2.1 min.", "BoltzTraP2, band interpolation and Boltzmann transport, 5 runs (7 atoms, 5 bands): from 8 s (65 irreducible k-points) to 50 s (2,400 irreducible k-points) on 4 vCPUs (AMD EPYC), summing to 94 s.", "Together these used 42 vCPU-minutes."]}}